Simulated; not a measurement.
{"material": "amorphous SiO₂/largely crystalline HfO₂ with an oxide layer of 50% Be and 50% Mg", "family": "dipole layers between amorphous silica and largely crystalline hafnia", "design": {"dopant": "Mg", "codopant": "Be", "share": 50}, "added_cations_1e14_per_cm2": {"Be": 3.63, "Mg": 3.63}, "method": "Learned potentials made this structure. NEP89 quenched the two films, and PET-MAD relaxed them, and then, with every mass set to 25 u, melted the middle of the stack at 5000 K, held it at 3200 K for 4.5 ps, cooled it to 1400 K in 9 ps and then to 100 K, and relaxed it. r²SCAN at 500 eV (PAW, Γ point, dipole correction) then relaxed it for up to 12 steps, towards 0.12 eV/Å. Atoms tagged 0 stayed where the potentials put them, and those tagged 2 moved as one body. The undoped stacks' and crystalline oxides' values were calculated beforehand in the DFT code, with the same PAW files. A threshold shift is the vacuum step of a blank, which is the same stack with a layer of HfO₂, less this stack's.", "check_against_measurements": "This method missed its check: for six elements, differences between mean shifts were 0.32 V off, where 0.25 was allowed and predicting no change gives 0.44. That supports a large change's direction, and not its size. The other quantities are unchecked. No measured shift was compared for Be.", "limits": "There is no silicon channel, gate metal or fixed charge, and the layer was put at the interface by hand. The potentials have no explicit long-range electrostatics. PET-MAD's energies favour large dipoles more than r²SCAN's do, so it probably exaggerates differences between layers. The slab's free faces can set its gap. The melt's height is fixed by an assumed volume for each oxide, which the added thickness mostly repeats.", "note": "This is one small glass. Its step scatters from glass to glass by 0.6 to 1.2 V, depending on the layer, so only the mean of many is a prediction. A state's shares are as the DFT code divides it among the atoms, and another division would give other shares.", "zero_of_the_shifts": "The blank only adds HfO₂ to HfO₂, which should shift nothing, yet its vacuum step lies 0.26 ± 0.05 V from that of the stack with no layer, for an unknown cause. So the zero of these shifts is unsure by about that much, and those from the blank were mostly more negative than the measured ones. This layer's mean shift is negative from the blank and positive from the stack with no layer, so the calculation doesn't show which way it moves a threshold.", "threshold_shift_of_all_cells_V": {"mean": -0.134, "standard_error": 0.073, "cells": 125, "mean_from_the_stack_with_no_layer": 0.137}, "r2SCAN": {"vacuum_step_hafnia_less_silica_eV": -0.433, "slab_gap_eV": 4.179, "highest_filled_state_shares": {"O": 0.93, "Si": 0.01, "Hf": 0.04, "Be": 0.02, "Mg": 0.0}, "lowest_empty_state_shares": {"O": 0.4, "Si": 0.0, "Hf": 0.6, "Be": 0.0, "Mg": 0.0}, "threshold_shift_V": -0.341, "largest_force_left_eV_per_angstrom": 0.525, "dopants": {"Be": {"effective_coordination_number": 3.08, "oxygen_bond_angstrom": 1.561, "share_of_its_oxygens_on_Si": 0.46, "share_of_its_oxygens_on_Hf": 0.62}, "Mg": {"effective_coordination_number": 4.2, "oxygen_bond_angstrom": 2.026, "share_of_its_oxygens_on_Si": 0.38, "share_of_its_oxygens_on_Hf": 0.62}}, "Si_O_Si_bridges": 44, "oxygens_on_one_Si": 8, "O_O_bonds": 0}, "structure_from_the_learned_potentials": {"cell_angstrom": [10.5, 10.5, 28.0], "elements": "O O O O O O Si O O O O Si O Si O O O O O O Si Si O O O Si O O Si Si O O Si O O O Si Si O O O Si O Si O Si O O O O O Si Si Si O O Si Si O Si O Si O Si O O O Si O O O Si O O O Hf O O O Hf Hf Hf O O O Hf Hf O O O O O O O O O O O Hf O O Hf O Hf O Hf O O Hf Hf O O Hf O O Hf Hf Hf O O O O O Hf Hf Hf O O O O O O Hf O O O Hf Hf O O Hf Hf O O O O Be Be O Be Mg Be O O Mg Mg O O Mg O", "tags": "1000110101101101010001000110101111010011010010111001100011011011001000101211222212112122121222211111122121122121211221122221211112122112111222121111111111111111", "positions_angstrom": [[9.745, 4.408, 12.548], [0.661, 9.747, 8.311], [6.392, 0.08, 6.046], [7.056, 6.276, 7.936], [9.928, 0.567, 12.475], [6.768, 4.038, 9.738], [3.548, 4.322, 8.558], [2.008, 0.72, 13.468], [1.014, 5.761, 5.688], [2.019, 8.758, 10.415], [6.038, 7.914, 12.92], [2.032, 4.522, 5.987], [3.848, 7.122, 11.665], [6.482, 10.136, 9.952], [0.21, 8.219, 6.193], [8.617, 2.141, 9.604], [8.786, 9.761, 7.036], [3.462, 5.282, 9.871], [6.623, 9.384, 8.46], [3.448, 2.837, 9.205], [7.683, 5.137, 8.867], [4.83, 8.412, 12.044], [4.848, 4.446, 7.589], [6.923, 8.059, 6.111], [3.56, 4.6, 5.335], [10.323, 5.753, 9.554], [4.494, 4.612, 12.302], [0.083, 6.417, 8.1], [1.663, 10.075, 9.566], [8.781, 2.547, 8.06], [7.936, 10.089, 10.659], [0.601, 3.356, 15.548], [3.084, 10.001, 14.138], [3.848, 9.45, 12.84], [0.452, 0.403, 5.933], [1.148, 2.706, 12.213], [10.4, 6.648, 6.489], [6.131, 1.59, 6.614], [0.375, 4.287, 10.116], [10.031, 8.85, 11.079], [1.228, 3.154, 5.538], [0.627, 4.153, 11.735], [7.602, 1.926, 7.173], [0.953, 1.858, 6.499], [0.644, 6.639, 10.571], [5.069, 4.354, 5.982], [8.732, 5.843, 9.876], [5.365, 9.257, 10.726], [0.725, 6.227, 14.744], [2.431, 1.623, 7.109], [10.278, 2.245, 7.553], [0.967, 1.104, 12.205], [7.236, 2.569, 10.388], [3.51, 1.493, 8.301], [5.62, 2.829, 5.662], [5.017, 1.381, 7.767], [9.002, 9.819, 11.81], [8.432, 3.555, 13.171], [8.871, 6.285, 6.003], [3.524, 5.551, 11.482], [1.17, 0.654, 10.678], [7.275, 6.494, 6.344], [7.673, 2.802, 11.92], [0.883, 8.024, 11.288], [2.263, 4.556, 7.599], [8.531, 4.134, 7.928], [6.219, 1.293, 10.117], [10.399, 9.663, 6.866], [6.222, 5.468, 5.589], [3.064, 0.186, 9.11], [1.133, 7.771, 12.846], [7.186, 9.444, 6.925], [8.319, 9.32, 13.157], [3.984, 10.263, 22.652], [2.27, 9.047, 15.08], [9.351, 7.764, 18.483], [9.22, 2.616, 20.651], [7.48, 7.823, 22.607], [7.486, 10.266, 22.655], [5.731, 3.864, 22.235], [5.635, 2.954, 18.569], [7.482, 1.205, 21.13], [9.191, 1.71, 16.9], [7.491, 1.58, 18.971], [3.981, 2.57, 22.602], [0.22, 0.099, 17.209], [3.986, 6.45, 21.129], [9.233, 0.086, 20.841], [2.203, 5.99, 17.039], [3.98, 5.013, 22.66], [8.876, 9.664, 17.872], [2.226, 2.61, 20.65], [0.486, 5.01, 22.665], [9.228, 7.864, 20.649], [5.735, 0.087, 20.838], [7.251, 4.085, 18.492], [0.473, 3.873, 18.262], [6.259, 7.107, 16.758], [2.071, 2.642, 18.543], [7.516, 7.061, 19.051], [0.502, 1.311, 18.992], [5.735, 9.115, 22.227], [5.729, 2.613, 20.647], [2.262, 7.438, 18.431], [7.481, 5.015, 22.664], [8.988, 3.106, 18.437], [5.65, 2.053, 13.86], [0.476, 2.568, 22.605], [9.23, 3.865, 22.239], [5.66, 7.797, 18.426], [5.734, 5.334, 20.845], [3.891, 1.319, 19.004], [7.483, 6.453, 21.135], [4.079, 6.598, 19.014], [5.918, 9.765, 17.946], [2.236, 9.112, 22.228], [0.487, 6.447, 21.132], [7.396, 0.409, 17.24], [2.159, 1.244, 16.913], [2.242, 7.859, 20.643], [7.475, 2.572, 22.608], [3.99, 7.821, 22.6], [9.234, 5.338, 20.853], [5.236, 3.89, 14.05], [3.982, 1.201, 21.127], [0.381, 5.185, 16.427], [0.455, 6.62, 19.083], [5.63, 1.674, 17.031], [7.044, 0.248, 15.3], [0.491, 7.818, 22.599], [5.686, 4.799, 15.823], [2.234, 5.332, 20.842], [9.234, 9.116, 22.233], [3.607, 8.875, 17.876], [9.38, 6.621, 16.863], [0.484, 10.259, 22.658], [7.511, 5.813, 15.827], [4.078, 0.205, 17.297], [3.802, 3.751, 18.144], [2.231, 0.084, 20.839], [0.482, 1.2, 21.132], [2.232, 3.864, 22.235], [0.804, 8.831, 17.88], [5.735, 7.862, 20.643], [8.03, 7.1, 14.521], [3.467, 3.732, 14.998], [7.402, 8.065, 13.563], [1.297, 6.313, 13.37], [8.964, 2.441, 14.236], [5.711, 0.892, 14.78], [2.158, 2.354, 14.998], [9.556, 2.917, 15.644], [8.929, 4.192, 16.451], [1.894, 5.215, 12.234], [8.771, 0.424, 14.336], [3.847, 4.928, 16.545], [4.186, 0.28, 15.136], [7.371, 4.511, 13.916], [0.494, 8.302, 14.791], [10.218, 10.088, 15.383]]}, "structure_after_r2SCAN": {"cell_angstrom": [10.5, 10.5, 28.0], "elements": "O O O O O O Si O O O O Si O Si O O O O O O Si Si O O O Si O O Si Si O O Si O O O Si Si O O O Si O Si O Si O O O O O Si Si Si O O Si Si O Si O Si O Si O O O Si O O O Si O O O Hf O O O Hf Hf Hf O O O Hf Hf O O O O O O O O O O O Hf O O Hf O Hf O Hf O O Hf Hf O O Hf O O Hf Hf Hf O O O O O Hf Hf Hf O O O O O O Hf O O O Hf Hf O O Hf Hf O O O O Be Be O Be Mg Be O O Mg Mg O O Mg O", "tags": "1000110101101101010001000110101111010011010010111001100011011011001000101211222212112122121222211111122121122121211221122221211112122112111222121111111111111111", "positions_angstrom": [[9.645, 4.492, 12.472], [0.661, 9.747, 8.311], [6.392, 0.08, 6.046], [7.056, 6.276, 7.936], [9.817, 0.488, 12.355], [6.735, 4.039, 9.687], [3.548, 4.322, 8.558], [1.89, 0.714, 13.375], [1.014, 5.761, 5.688], [2.012, 8.746, 10.346], [5.932, 8.106, 12.833], [2.032, 4.522, 5.987], [3.786, 7.102, 11.634], [6.402, 10.12, 9.938], [0.21, 8.219, 6.193], [8.584, 2.132, 9.598], [8.786, 9.761, 7.036], [3.448, 5.272, 9.867], [6.623, 9.384, 8.46], [3.448, 2.837, 9.205], [7.683, 5.137, 8.867], [4.698, 8.453, 11.936], [4.848, 4.446, 7.589], [6.923, 8.059, 6.111], [3.56, 4.6, 5.335], [10.311, 5.734, 9.536], [4.476, 4.622, 12.312], [0.083, 6.417, 8.1], [1.658, 10.085, 9.546], [8.781, 2.547, 8.06], [7.794, 10.0, 10.739], [0.541, 3.396, 15.36], [2.97, 10.004, 13.987], [3.651, 9.474, 12.642], [0.452, 0.403, 5.933], [0.981, 2.691, 12.188], [10.4, 6.648, 6.489], [6.131, 1.59, 6.614], [0.338, 4.26, 10.08], [9.994, 8.807, 10.919], [1.228, 3.154, 5.538], [0.545, 4.16, 11.709], [7.602, 1.926, 7.173], [0.953, 1.858, 6.499], [0.664, 6.601, 10.54], [5.069, 4.354, 5.982], [8.726, 5.849, 9.871], [5.207, 9.257, 10.59], [0.536, 6.28, 14.587], [2.431, 1.623, 7.109], [10.278, 2.245, 7.553], [0.843, 1.087, 12.139], [7.183, 2.57, 10.347], [3.51, 1.493, 8.301], [5.62, 2.829, 5.662], [5.017, 1.381, 7.767], [8.948, 9.658, 11.766], [8.348, 3.622, 13.098], [8.871, 6.285, 6.003], [3.49, 5.527, 11.482], [1.119, 0.664, 10.621], [7.275, 6.494, 6.344], [7.576, 2.867, 11.87], [0.864, 8.02, 11.196], [2.263, 4.556, 7.599], [8.531, 4.134, 7.928], [6.189, 1.28, 10.092], [10.399, 9.663, 6.866], [6.222, 5.468, 5.589], [3.064, 0.186, 9.11], [1.121, 7.808, 12.752], [7.186, 9.444, 6.925], [8.406, 9.068, 13.138], [3.788, 10.273, 22.328], [2.243, 9.043, 14.999], [9.183, 7.802, 18.196], [9.024, 2.626, 20.327], [7.284, 7.833, 22.283], [7.29, 10.275, 22.331], [5.535, 3.874, 21.911], [5.615, 3.085, 18.075], [7.287, 1.215, 20.806], [9.098, 1.671, 16.598], [7.321, 1.599, 18.617], [3.786, 2.58, 22.278], [0.113, 0.133, 16.943], [3.79, 6.46, 20.805], [9.037, 0.096, 20.517], [2.08, 6.022, 16.792], [3.785, 5.023, 22.336], [8.746, 9.686, 17.587], [2.03, 2.62, 20.326], [0.29, 5.02, 22.341], [9.032, 7.874, 20.325], [5.539, 0.097, 20.514], [7.285, 4.163, 18.342], [0.382, 3.898, 18.056], [5.518, 6.59, 16.577], [2.001, 2.664, 18.251], [7.299, 7.097, 18.619], [0.305, 1.354, 18.682], [5.54, 9.125, 21.903], [5.533, 2.623, 20.323], [2.066, 7.461, 18.168], [7.285, 5.025, 22.34], [8.944, 3.058, 18.197], [5.447, 2.021, 13.601], [0.28, 2.578, 22.281], [9.034, 3.875, 21.915], [5.387, 7.731, 18.129], [5.539, 5.344, 20.521], [3.667, 1.274, 18.694], [7.287, 6.463, 20.811], [3.836, 6.554, 18.752], [5.809, 9.589, 17.412], [2.041, 9.122, 21.904], [0.291, 6.457, 20.808], [7.249, 0.383, 16.941], [2.037, 1.257, 16.614], [2.046, 7.869, 20.319], [7.28, 2.582, 22.284], [3.794, 7.831, 22.276], [9.038, 5.348, 20.529], [5.198, 3.813, 14.058], [3.787, 1.211, 20.803], [0.261, 5.208, 16.272], [0.265, 6.623, 18.766], [5.47, 1.552, 16.767], [6.962, 0.27, 14.97], [0.296, 7.828, 22.275], [5.79, 4.13, 16.106], [2.039, 5.342, 20.518], [9.038, 9.126, 21.909], [3.472, 8.891, 17.796], [9.18, 6.559, 16.664], [0.288, 10.269, 22.334], [7.317, 5.666, 15.94], [3.933, 0.162, 17.044], [3.68, 3.779, 17.964], [2.035, 0.094, 20.515], [0.286, 1.21, 20.808], [2.036, 3.874, 21.911], [0.619, 8.792, 17.505], [5.54, 7.872, 20.319], [7.491, 7.09, 14.702], [3.429, 3.89, 14.931], [7.227, 8.061, 13.601], [1.226, 6.344, 13.276], [8.923, 2.458, 14.059], [5.59, 0.856, 14.526], [2.13, 2.465, 14.84], [9.515, 2.898, 15.462], [8.859, 4.132, 16.262], [1.839, 5.185, 12.213], [8.72, 0.449, 14.149], [3.906, 5.158, 16.518], [4.121, 0.258, 14.904], [7.273, 4.525, 13.913], [0.458, 8.339, 14.668], [10.175, 10.114, 15.119]]}, "run_times": ["melt and quench of 2 cells with the learned potential PET-MAD, 64 runs (160 atoms): 2,148 to 7,943 s each on 4 vCPUs (AMD EPYC, Intel Xeon).", "r²SCAN relaxation, 126 runs (160 atoms): 101 to 791 s each on 16 vCPUs (AMD EPYC, Intel Xeon).", "HSE06 single point, 4 runs (160 atoms): 426 to 880 s each on 16 vCPUs (AMD EPYC, Intel Xeon)."]}